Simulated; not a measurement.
{"formula": "HfTi5Al3", "space_group": "P6_3/mcm", "property": "electric field gradients and quadrupole couplings", "method": {"name": "r²SCAN", "program": "dft", "known_error": "In our tests on 74 crystals, none a known magnet or with a U, 83 quadrupole couplings lay typically 10% from the measured ones, but small ones can be far off, and in four salts with nearly degenerate d orbitals Fe's Mössbauer splittings were mostly 1.6 to 3 times too large."}, "notes": ["The gradients are for atoms at rest. Vzz is the tensor's principal value of largest size. A coupling is the size of eQVzz/h, for the isotope's tabulated quadrupole moment Q (Stone, IAEA, INDC(NDS)-0833, 2021). A site's number counts its element's sites in the structure's order.", "Spin–orbit coupling is left out, which can move the gradients at and beside Hf. In our tests it moved some heavy elements' by next to nothing, and Bi's in Bi₂Se₃ by over half.", "The gradients are those of the magnetic state, whose order, uneven filling of the orbitals or slight distortion can give a site a gradient or an asymmetry that the structure's symmetry forbids. Where it makes a site's atoms differ, the largest is given. An NQR line leaves out the hyperfine field of that order, which would split it."], "caution": "Some of these results are doubtful; see the notes after them.", "values": {"sites": {"Hf": {"Vzz_1e21_V_per_m2": 8.5, "asymmetry": 0.0, "isotope": "177Hf", "quadrupole_coupling_size_MHz": 693, "highest_NQR_line_MHz": 148}, "Ti1": {"Vzz_1e21_V_per_m2": -1.46, "asymmetry": 0.0, "isotope": "49Ti", "quadrupole_coupling_size_MHz": 8.74, "highest_NQR_line_MHz": 1.87}, "Ti2": {"Vzz_1e21_V_per_m2": 3.05, "asymmetry": 0.68, "isotope": "49Ti", "quadrupole_coupling_size_MHz": 18.2, "highest_NQR_line_MHz": 3.71}, "Al": {"Vzz_1e21_V_per_m2": 0.98, "asymmetry": 0.64, "Vzz_axis": "along c (towards a neighbouring Ti)", "isotope": "27Al", "quadrupole_coupling_size_MHz": 3.48, "highest_NQR_line_MHz": 0.977}}}, "structure": {"cell": {"a": 7.942, "c": 5.635}, "sites": [["Hf", "2b", 0, 0, 0], ["Ti", "4d", "1/3", "2/3", 0], ["Ti", "6g", 0.3385, 0, 0.25], ["Al", "6g", 0.6666, 0, 0.25]], "relaxed_in": "r²SCAN", "starting_structure": "a calculated one from the Alexandria database"}, "ground_state": {"method": "r²SCAN", "program": "dft", "energy_above_hull_meV_per_atom": 35, "magnetic_order": "antiferromagnetic"}, "notes_on_the_results": {"notes": ["By Löwdin's projections, Al's p orbital along the axis of Vzz holds 0.87 electrons, and the two across it 0.93 each on average. These counts move charge from anions to cations, so they compare only between sites with like neighbours, and to about 0.03 electron. In our tests an imbalance of under 0.2 electron followed the gradient poorly.", "At Hf, Ti1 and Ti2, a coarser mesh of k-points may change the gradient by up to a quarter, or by 0.04 × 10²¹ V/m² where it is small.", "The remaining notes are on the crystal's structure and ground state.", "DFT often gives a metal weak moments that the real one lacks, so this one's may not be real."]}, "run_times": {"this_property": ["r²SCAN single point with electric field gradients, 2 runs (18 atoms, spin-polarised): 93 s (441 k-points) and 2.3 min (768 k-points) on 16 vCPUs (AMD EPYC).", "r²SCAN single point (18 atoms, 441 k-points, spin-polarised): 87 s on 16 vCPUs (AMD EPYC).", "Together these used 85 vCPU-minutes."]}}